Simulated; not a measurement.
{"step": "Ru(cymene)(chd)* + O* → Ru(cyclo[CH2CHCHCHCHCH])(cymene)* + OH*", "abbreviations": {"cymene": "p-cymene, C10H14", "chd": "1,3-cyclohexadiene, C6H8"}, "face": "Ru(10-15)", "about": "Part of a network of reactions for the thermal atomic layer deposition of Ru on itself. The slab was cut from the crystal at rev-vdW-DF2's lattice (a = 2.711, c = 4.276 Å), and is 7.2 Å thick, with its lowest 50% of atoms held. It has narrow (0001) terraces, between steps of both close-packed sorts. In rev-vdW-DF2's tests of this slab with Cl, CO and an adatom, a finer k-mesh than the energies' moved an energy of adsorption by up to 0.01 eV (0.6%), a wider cell (where the site was the same) by 0.01 eV (0.6%), and more held layers by 0.13 eV (7.0%), where the percentages are of those energies' mean size.", "method": "Plane-wave PAW DFT in our DFT code. rev-vdW-DF2 made the structures and vibrations, from starts that learned potentials proposed, and r²SCAN+rVV10, optB88-vdW and RPBE are single points on those structures. optB88-vdW is close kin to rev-vdW-DF2, so their agreement shows little, and RPBE has no dispersion, so it binds large fragments too weakly. A star marks what is adsorbed. Each fragment is alone in its cell on a clean face, where a film that grows is crowded and rough. Energies are electronic, with no zero-point energy unless they say so. The slab is Ru100, with its lowest 50 atoms held, in a cell of 1.69 nm² by 25 Å, with a dipole correction. Its k-mesh is 2×2 shifted for structures and 2×2 shifted for energies, which are extrapolated from a Gaussian smearing of 0.2 eV. Each energy had a search for lower electronic states. rev-vdW-DF2's also tested for a magnet, and the other methods have spin only where it found one. Wavenumbers are with the slab held still, so by the reduced mass the stretch of a bond to one of its atoms is too low, by up to about half where that atom is much the lighter. Reactants and products are each at their lowest found, and apart, from runs that aren't among those timed here. For a metal complex that any cycle doses, a whole silane, H2, O2, O3 and N2O, that is only among the forms in which it lands from the gas. Atoms count as bonded within 1.22 times the sum of their covalent radii plus 0.1 Å, and hollows of different stacking aren't told apart.", "search": "The learned potential PET-MAD began 18 scans and 40 guesses with the bonds half made, and refined the lowest, which it also tried at 24 other places. Another learned potential climbed from 32 copies of the lowest tops. A second search began from a low pose of Ru(cymene)(chd)* that DFT had relaxed. DFT tried 3 of the lowest paths, and a lower one may exist. Moves between sites and conformers are taken to be faster than the step. One calculator jumped between all these structures, which is the likely cause of any warning on its trajectory's energy.", "known_errors": ["Against 15 barriers of small molecules on Ru, Rh, Ir and NiAl, derived from measurements (three are those of functionals that match molecular beams, one of them RPBE), the mean absolute error was 0.41 eV (46% of the mean size) in rev-vdW-DF2, 0.50 (55%) in r²SCAN+rVV10, 0.35 (39%) in optB88-vdW and 0.16 (18%) in RPBE. On average rev-vdW-DF2 put the 7 from the gas 0.56 eV (77%) too low, the 5 splittings on the surface 0.29 eV (31%) too low and the 3 recombinations 0.28 eV (22%) too high. In rev-vdW-DF2, 29 differences between them of over 0.2 eV (0.87 on average) were 58% off, and 86% had the right sign. So rev-vdW-DF2 missed our pass mark (0.2 eV and 25%, with differences under 50% off and 85% right in sign). RPBE met it. Trends between faces are barely tested. No measured case had a halogen, a precursor or a large ligand, or was on Mo or a silicide.", "In all 26 whole reactions that were checked against tabulated enthalpies (of metal halides, carbonyls and RuO₄), all four methods put the way from the gaseous precursor to the film too far uphill, by a mean 1.6 to 1.9 eV a molecule (47% to 57% of the mean size). Their spread doesn't show this error, and how it's shared among the steps is unknown.", "A random 162 steps were searched again on PET-MAD alone, about three times as hard and from another seed. In rev-vdW-DF2 its top was over 0.1 eV lower (about 14% of a typical barrier) in 24, and that much higher in 11. Only 10 of the lower ones were converged saddles that lead to the products, and those were at most 0.5 eV lower.", "As a test of the program alone, VASP made r²SCAN+rVV10 single points on the same structures for 1099 steps of smaller fragments without spin. Its barriers differed from our DFT code's by a mean 0.004 eV (0.6% of their mean size), and by at most 0.03."], "outcome": "The top is a saddle that was converged on DFT's forces, with a negative curvature along its mode. DFT relaxations from its two sides gave the structures before and after it. Those could stop at 0.05 eV/Å, so either may be a shelf and no true minimum.", "top_above_the_reactants_eV": {"rev-vdW-DF2": 1.33, "r²SCAN+rVV10": 1.36, "optB88-vdW": 1.41, "RPBE": 1.5, "range": "0.17 eV, 12% of their mean size (0.08 eV without RPBE)"}, "reaction_energy_eV": {"rev-vdW-DF2": -0.18, "r²SCAN+rVV10": -0.21, "optB88-vdW": -0.17, "RPBE": -0.22, "range": "0.05 eV, 26% of their mean size (0.04 eV without RPBE)", "signs": "agree"}, "rates": {"about": "By transition-state theory, at kT/h over the highest in free energy of the top and the two sides, with no tunnelling, diffusion or count of equivalent paths. Where two fragments meet, a constant is per site, and is to be multiplied by both coverages. The adsorbate's atoms vibrate harmonically on a rigid slab, with imaginary modes and those under 50 cm⁻¹ raised to that, which understates the entropy of what is loosely bound.", "°C": [200, 300, 400], "forward": {"rev-vdW-DF2_zero_point_change_to_the_top_eV": -0.16, "rev-vdW-DF2_prefactor_over_the_top_at_300_°C_per_s": "3.9e+12", "log10_rate_constant_per_s": {"rev-vdW-DF2": [0.1, 2.3, 3.9], "r²SCAN+rVV10": [-0.3, 2.0, 3.6], "optB88-vdW": [-0.8, 1.6, 3.3], "RPBE": [-1.8, 0.8, 2.6], "range": [1.9, 1.5, 1.3], "range_without_RPBE": [0.9, 0.7, 0.6]}}, "backward": {"rev-vdW-DF2_zero_point_change_to_the_top_eV": -0.16, "rev-vdW-DF2_prefactor_over_the_top_at_300_°C_per_s": "2.0e+12", "log10_rate_constant_per_s": {"rev-vdW-DF2": [-2.1, 0.5, 2.2], "r²SCAN+rVV10": [-2.8, -0.2, 1.7], "optB88-vdW": [-2.8, -0.2, 1.7], "RPBE": [-4.3, -1.4, 0.6], "range": [2.2, 1.9, 1.6], "range_without_RPBE": [0.7, 0.7, 0.5]}}}, "in_rev-vdW-DF2": {"apart": {"Ru(cymene)(chd)*": "Ru to 5 Ru; C to 1 Ru (×8); C to 2 Ru", "O*": "O to 2 Ru", "Ru(cyclo[CH2CHCHCHCHCH])(cymene)*": "Ru to 5 Ru; C to 1 Ru (×10)", "OH*": "O to 2 Ru"}, "along_the_path": {"before": {"eV_against_the_top_on_the_structures_mesh": -0.69, "parting_C32–H34_Å": 1.19, "forming_H34–O40_Å": 2.31, "bonded": "Ru to 5 Ru; C to 1 Ru (×10); H to 1 Ru; O to 3 Ru"}, "top": {"eV_against_the_top_on_the_structures_mesh": 0.0, "parting_C32–H34_Å": 1.42, "forming_H34–O40_Å": 1.36, "bonded": "Ru to 5 Ru; C to 1 Ru (×10); O to 2 Ru"}, "after": {"eV_against_the_top_on_the_structures_mesh": -1.05, "parting_C32–H34_Å": 4.11, "forming_H34–O40_Å": 0.98, "bonded": "Ru to 5 Ru; C to 1 Ru (×10); O to 2 Ru"}}, "at_the_top": {"bonds_to_the_slab_Å": {"Ru1–Ru(s)": [2.51, 2.54, 2.56, 2.66, 2.67], "C6–Ru(s)": [2.31], "C7–Ru(s)": [2.18], "C9–Ru(s)": [2.45], "C11–Ru(s)": [2.17], "C22–Ru(s)": [2.38], "C26–Ru(s)": [2.2], "C28–Ru(s)": [2.17], "C30–Ru(s)": [2.16], "C32–Ru(s)": [2.27], "C38–Ru(s)": [2.21], "O40–Ru(s)": [2.07, 2.07]}, "own_bonds_Å": {"C2–C6": 1.51, "C6–C7": 1.43, "C7–C9": 1.45, "C9–C11": 1.45, "C11–C12": 1.52, "C12–C14": 1.53, "C12–C18": 1.54, "C11–C22": 1.44, "Ru1–C24": 2.15, "C6–C24": 1.46, "C22–C24": 1.45, "C26–C28": 1.42, "C28–C30": 1.46, "C30–C32": 1.47, "C32–C35": 1.52, "Ru1–C38": 2.46, "C26–C38": 1.5, "C35–C38": 1.53}, "bader_charge_e": -1.35, "bader_charges_e": {"Ru1": 0.23, "C2": 0.03, "C6": -0.07, "C7": -0.11, "C9": -0.14, "C11": -0.09, "C12": 0.08, "C14": 0.01, "C18": 0.02, "C22": -0.12, "C24": -0.13, "C26": -0.12, "C28": -0.12, "C30": -0.12, "C32": -0.2, "C35": 0.05, "C38": -0.18, "O40": -0.93}, "work_function_eV": {"clean": 4.87, "with_it": 3.79}, "d_band_centre_of_the_bonded_atoms_when_clean_eV": -1.44, "largest_move_of_a_slab_atom_Å": 0.21, "wavenumbers_cm-1": "1434i 46 56 80 89 108 113 134 139 158 161 170 178 195 202 207 238 238 267 280 288 302 324 326 336 354 354 388 404 434 443 476 494 501 522 543 553 563 566 641 666 709 724 725 770 780 797 801 823 828 834 864 868 893 902 925 928 936 953 973 996 1001 1003 1035 1054 1065 1075 1086 1091 1100 1139 1143 1160 1164 1209 1236 1250 1263 1268 1272 1298 1303 1319 1332 1338 1354 1354 1355 1376 1386 1402 1406 1409 1422 1426 1432 1440 1444 1450 2585 2670 2765 2844 2846 2919 2925 2931 2951 2953 2962 2996 3001 3005 3010 3025 3027 3036 3040 3054 3078", "structure_Å": "Ru1 0.00 0.00 0.59; C2 2.55 -1.67 2.73; H3 3.48 -2.11 2.32; H4 1.72 -2.35 2.51; H5 2.67 -1.63 3.83; C6 2.31 -0.29 2.17; C7 3.43 0.51 1.77; H8 4.44 0.13 1.90; C9 3.27 1.93 1.51; H10 4.19 2.53 1.44; C11 2.06 2.63 1.92; C12 2.20 4.06 2.41; H13 2.73 4.63 1.60; C14 0.86 4.75 2.68; H15 0.98 5.84 2.71; H16 0.42 4.42 3.63; H17 0.07 4.51 1.92; C18 3.08 4.13 3.66; H19 3.19 5.17 4.01; H20 2.64 3.54 4.48; H21 4.09 3.73 3.47; C22 0.93 1.80 2.25; H23 0.05 2.29 2.67; C24 1.04 0.37 2.44; H25 0.40 -0.09 3.20; C26 -3.53 -0.36 1.90; H27 -3.76 0.65 2.25; C28 -4.46 -1.41 2.14; H29 -5.43 -1.20 2.59; C30 -4.02 -2.80 2.05; H31 -4.76 -3.56 2.32; C32 -2.60 -3.12 2.26; H33 -2.45 -3.95 2.97; H34 -1.76 -3.87 1.40; C35 -1.69 -1.92 2.51; H36 -1.77 -1.63 3.58; H37 -0.65 -2.21 2.33; C38 -2.11 -0.73 1.63; H39 -1.52 0.19 1.92; O40 -0.62 -4.54 1.06; Ru(s) -0.75 1.25 -1.50; Ru(s) 0.59 -1.26 -1.50; Ru(s) -2.04 -1.07 -0.56; Ru(s) 1.26 2.27 -0.07; Ru(s) 2.56 -0.16 -0.12; Ru(s) 3.82 2.12 -0.87; Ru(s) -4.63 -0.85 0.05; Ru(s) -3.27 -3.37 0.11; Ru(s) -0.72 -3.50 -0.73; Ru(s) -1.95 -5.68 -0.05"}}, "notes": ["Whatever has over nine atoms other than H is in a wider cell than the rest. Each energy is taken against its own cell's clean slab."], "doubts": ["Some of these results are doubtful; see the notes after them."], "notes_on_the_results": {"doubts": ["Ru(cymene)(chd)* has a ring that lies on the slab, and holds its Ru by only one carbon, so it's well on the way to splitting.", "Ru(cyclo[CH2CHCHCHCHCH])(cymene)* has a ring that lies on the slab, and holds its Ru by only one carbon, so it's well on the way to splitting."]}, "run_times": ["a search for a fragment's poses with the learned potential PET-MAD (139 atoms): 2,611 s on 16 vCPUs (AMD EPYC).", "a search for a step's saddles with the learned potential PET-MAD, 2 runs (140 atoms): 2,801 to 3,174 s each on 16 vCPUs (AMD EPYC, Intel Xeon).", "rev-vdW-DF2 search for a saddle and its ends in our DFT code, with the learned potential PET-MAD choosing the steps, 3 runs (140 atoms): 1,554 to 3,722 s each on 16 vCPUs (AMD EPYC, Intel Xeon).", "rev-vdW-DF2 relaxation of a slab in our DFT code (100 atoms): 60 s on 16 vCPUs (AMD EPYC).", "rev-vdW-DF2 single point on a slab in our DFT code, with a search for lower electronic states, 3 runs (100 to 140 atoms): 44 to 802 s each on 16 vCPUs (AMD EPYC).", "r²SCAN+rVV10 single point on a slab in our DFT code, with a search for lower electronic states, 2 runs (100 to 140 atoms): 226 to 365 s each on 16 vCPUs (AMD EPYC).", "optB88-vdW single point on a slab in our DFT code, with a search for lower electronic states, 2 runs (100 to 140 atoms): 54 to 70 s each on 16 vCPUs (AMD EPYC).", "RPBE single point on a slab in our DFT code, with a search for lower electronic states, 2 runs (100 to 140 atoms): 59 to 111 s each on 16 vCPUs (Intel Xeon).", "searches for saddles and their ends with a learned potential, and not DFT (140 atoms): 39 s on one shared H100.", "rev-vdW-DF2 force constants of an adsorbate by finite differences in our DFT code, 7 runs (140 atoms): 1,110 to 5,316 s each on 16 vCPUs (AMD EPYC, Intel Xeon)."]}